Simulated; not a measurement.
{"step": "Mo(Cp)* → Mo* + (Cp)*", "abbreviations": {"Cp": "cyclopentadienyl, C5H5"}, "face": "tetragonal MoSi₂(110)", "about": "Part of a network of reactions for the thermal atomic layer deposition of MoSi2 on itself. The slab was cut from the crystal at rev-vdW-DF2's lattice (a = 3.215, c = 7.867 Å), and is 6.8 Å thick, with its lowest 50% of atoms held and Mo and Si outermost. In rev-vdW-DF2 its surface energy is 8% above that of the lowest face that was tried, (112), at chemical potentials midway between those of the film's equilibria with its two neighbouring solids. In rev-vdW-DF2's tests of this slab with Cl, CO and an adatom, a finer k-mesh than the energies' moved an energy of adsorption by up to 0.005 eV (0.2%), a wider cell (where the site was the same) by 0.007 eV (0.3%), and more held layers by 0.04 eV (2.1%), where the percentages are of those energies' mean size. The film is taken to be this form of the crystal, though it may grow in another, or be amorphous.", "method": "Plane-wave PAW DFT in our DFT code. rev-vdW-DF2 made the structures and vibrations, from starts that learned potentials proposed, and r²SCAN+rVV10, optB88-vdW and RPBE are single points on those structures. optB88-vdW is close kin to rev-vdW-DF2, so their agreement shows little, and RPBE has no dispersion, so it binds large fragments too weakly. A star marks what is adsorbed. Each fragment is alone in its cell on a clean face, where a film that grows is crowded and rough. Energies are electronic, with no zero-point energy unless they say so. The slab is Mo28Si56, with its lowest 42 atoms held, in a cell of 1.25 nm² by 25 Å, with a dipole correction. Its k-mesh is 2×2 shifted for structures and 3×3 for energies, which are extrapolated from a Gaussian smearing of 0.2 eV. Each energy had a search for lower electronic states. rev-vdW-DF2's also tested for a magnet, and the other methods have spin only where it found one. Wavenumbers are with the slab held still, so by the reduced mass the stretch of a bond to one of its atoms is too low, by up to about half where that atom is much the lighter. Reactants and products are each at their lowest found, and apart, from runs that aren't among those timed here. Atoms count as bonded within 1.22 times the sum of their covalent radii plus 0.1 Å, and hollows of different stacking aren't told apart.", "search": "The learned potential PET-MAD began 32 scans, and refined the lowest, which it also tried at 24 other places. Another learned potential climbed from 32 copies of the lowest tops. DFT tried 3 of the lowest paths, and a lower one may exist. Moves between sites and conformers are taken to be faster than the step. One calculator jumped between all these structures, which is the likely cause of any warning on its trajectory's energy.", "known_errors": ["Against 15 barriers of small molecules on Ru, Rh, Ir and NiAl, derived from measurements (three are those of functionals that match molecular beams, one of them RPBE), the mean absolute error was 0.41 eV (46% of the mean size) in rev-vdW-DF2, 0.50 (55%) in r²SCAN+rVV10, 0.35 (39%) in optB88-vdW and 0.16 (18%) in RPBE. On average rev-vdW-DF2 put the 7 from the gas 0.56 eV (77%) too low, the 5 splittings on the surface 0.29 eV (31%) too low and the 3 recombinations 0.28 eV (22%) too high. In rev-vdW-DF2, 29 differences between them of over 0.2 eV (0.87 on average) were 58% off, and 86% had the right sign. So rev-vdW-DF2 missed our pass mark (0.2 eV and 25%, with differences under 50% off and 85% right in sign). RPBE met it. Trends between faces are barely tested. No measured case had a halogen, a precursor or a large ligand, or was on Mo or a silicide.", "In all 26 whole reactions that were checked against tabulated enthalpies (of metal halides, carbonyls and RuO₄), all four methods put the way from the gaseous precursor to the film too far uphill, by a mean 1.6 to 1.9 eV a molecule (47% to 57% of the mean size). Their spread doesn't show this error, and how it's shared among the steps is unknown.", "A random 162 steps were searched again on PET-MAD alone, about three times as hard and from another seed. In rev-vdW-DF2 its top was over 0.1 eV lower (about 14% of a typical barrier) in 24, and that much higher in 11. Only 10 of the lower ones were converged saddles that lead to the products, and those were at most 0.5 eV lower.", "As a test of the program alone, VASP made r²SCAN+rVV10 single points on the same structures for 1099 steps of smaller fragments without spin. Its barriers differed from our DFT code's by a mean 0.004 eV (0.6% of their mean size), and by at most 0.03."], "outcome": "The top is a saddle that was converged on DFT's forces, with a negative curvature along its mode. DFT relaxations from its two sides gave the structures before and after it. Those could stop at 0.05 eV/Å, so either may be a shelf and no true minimum. It's the highest point of a path of several stages, not all of which DFT followed.", "top_above_the_reactants_eV": {"rev-vdW-DF2": 2.09, "r²SCAN+rVV10": 2.34, "optB88-vdW": 2.19, "RPBE": 2.66, "range": "0.57 eV, 25% of their mean size (0.25 eV without RPBE)"}, "reaction_energy_eV": {"rev-vdW-DF2": 1.72, "r²SCAN+rVV10": 1.94, "optB88-vdW": 1.78, "RPBE": 2.26, "range": "0.54 eV, 28% of their mean size (0.22 eV without RPBE)", "signs": "agree"}, "rates": {"about": "By transition-state theory, at kT/h over the highest in free energy of the top and the two sides, with no tunnelling, diffusion or count of equivalent paths. Where two fragments meet, a constant is per site, and is to be multiplied by both coverages. The adsorbate's atoms vibrate harmonically on a rigid slab, with imaginary modes and those under 50 cm⁻¹ raised to that, which understates the entropy of what is loosely bound.", "°C": [200, 300, 400], "forward": {"rev-vdW-DF2_zero_point_change_to_the_top_eV": -0.11, "rev-vdW-DF2_prefactor_over_the_top_at_300_°C_per_s": "3.6e+11", "log10_rate_constant_per_s": {"rev-vdW-DF2": [-9.5, -5.8, -3.2], "r²SCAN+rVV10": [-12.1, -8.0, -5.1], "optB88-vdW": [-10.6, -6.7, -4.0], "RPBE": [-15.6, -10.8, -7.5], "range": [6.1, 5.0, 4.3], "range_without_RPBE": [2.6, 2.2, 1.9]}}, "backward": {"rev-vdW-DF2_zero_point_change_to_the_top_eV": -0.08, "rev-vdW-DF2_prefactor_over_the_top_at_300_°C_per_s": "1.1e+13", "log10_rate_constant_per_s": {"rev-vdW-DF2": [9.9, 10.5, 11.0], "r²SCAN+rVV10": [9.7, 10.3, 10.8], "optB88-vdW": [9.5, 10.2, 10.7], "RPBE": [9.6, 10.3, 10.7], "range": [0.4, 0.3, 0.3], "range_without_RPBE": [0.4, 0.3, 0.3]}}}, "in_rev-vdW-DF2": {"apart": {"Mo(Cp)*": "Mo to 1 Mo and 3 Si", "Mo*": "Mo to 2 Mo and 2 Si", "(Cp)*": "C to 1 Mo (×3); C to 1 Si (×2)"}, "along_the_path": {"before": {"eV_against_the_top_on_the_structures_mesh": -0.24, "parting_Mo1–C2_Å": 2.65, "bonded": "Mo to 1 Mo and 2 Si; C to 1 Mo and 1 Si (×2); C to 1 Mo"}, "top": {"eV_against_the_top_on_the_structures_mesh": 0.0, "parting_Mo1–C2_Å": 3.19, "bonded": "Mo to 1 Mo and 3 Si; C to 1 Mo and 1 Si (×2); C to 1 Mo"}, "after": {"eV_against_the_top_on_the_structures_mesh": -0.1, "parting_Mo1–C2_Å": 3.86, "bonded": "Mo to 2 Mo and 3 Si; C to 1 Mo and 1 Si (×2); C to 1 Mo"}}, "at_the_top": {"bonds_to_the_slab_Å": {"Mo1–Mo(s)": [2.32], "Mo1–Si(s)": [2.36, 2.67, 2.82], "C4–Si(s)": [2.06], "C4–Mo(s)": [2.65], "C6–Si(s)": [2.17], "C6–Mo(s)": [2.41], "C8–Mo(s)": [2.3]}, "own_bonds_Å": {"C2–C4": 1.48, "C4–C6": 1.52, "C6–C8": 1.49, "C2–C10": 1.38, "C8–C10": 1.46}, "bader_charge_e": -1.08, "bader_charges_e": {"Mo1": 0.05, "C2": -0.08, "C4": -0.49, "C6": -0.43, "C8": -0.19, "C10": -0.08}, "work_function_eV": {"clean": 4.45, "with_it": 3.88}, "d_band_centre_of_the_bonded_atoms_when_clean_eV": -0.11, "largest_move_of_a_slab_atom_Å": 0.33, "wavenumbers_cm-1": "37i 97 112 148 219 233 244 318 324 540 546 661 698 746 774 818 874 891 916 952 1019 1028 1052 1163 1168 1250 1302 1434 2619 2845 3059 3072 3101", "structure_Å": "Mo1 0.00 0.00 1.69; C2 -2.52 1.73 2.61; H3 -1.60 2.19 2.97; C4 -3.52 2.43 1.77; H5 -3.69 3.52 2.02; C6 -4.75 1.53 1.75; H7 -5.67 1.89 2.25; C8 -4.27 0.21 2.24; H9 -4.96 -0.48 2.73; C10 -2.95 0.44 2.84; H11 -2.46 -0.28 3.50; Si(s) 0.52 -1.42 -0.12; Si(s) 2.23 0.88 0.21; Si(s) -2.03 -0.65 0.08; Mo(s) -0.34 1.40 -0.13; Si(s) -2.82 1.89 -0.08; Mo(s) -3.77 4.30 -0.08; Si(s) -5.61 2.33 -0.07; Mo(s) -4.63 -0.10 -0.02"}}, "run_times": ["a search for a fragment's poses with the learned potential PET-MAD (95 atoms): 1,196 s on 16 vCPUs (Intel Xeon).", "a search for a step's saddles with the learned potential PET-MAD (95 atoms): 2,177 s on 16 vCPUs (AMD EPYC).", "rev-vdW-DF2 search for a saddle and its ends in our DFT code, with the learned potential PET-MAD choosing the steps, 2 runs (95 atoms): 849 to 1,033 s each on 16 vCPUs (AMD EPYC).", "rev-vdW-DF2 relaxation of a slab in our DFT code (84 atoms): 23 s on 16 vCPUs (AMD EPYC).", "rev-vdW-DF2 single point on a slab in our DFT code, with a search for lower electronic states, 3 runs (84 to 95 atoms): 23 to 495 s each on 16 vCPUs (AMD EPYC, Intel Xeon).", "r²SCAN+rVV10 single point on a slab in our DFT code, with a search for lower electronic states, 2 runs (84 to 95 atoms): 89 to 129 s each on 16 vCPUs (AMD EPYC).", "optB88-vdW single point on a slab in our DFT code, with a search for lower electronic states, 2 runs (84 to 95 atoms): 34 to 73 s each on 16 vCPUs (AMD EPYC, Intel Xeon).", "RPBE single point on a slab in our DFT code, with a search for lower electronic states, 2 runs (84 to 95 atoms): 37 to 125 s each on 16 vCPUs (AMD EPYC, Intel Xeon).", "searches for saddles and their ends with a learned potential, and not DFT (95 atoms): 28 s on one shared H100.", "rev-vdW-DF2 force constants of an adsorbate by finite differences in our DFT code, 2 runs (95 atoms): 488 to 1,699 s each on 16 vCPUs (Intel Xeon)."]}